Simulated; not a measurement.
{"formula": "Cs3Pb2CuF9", "space_group": "C2/m", "property": "Bader charges", "method": {"name": "r²SCAN+U (U = 3 eV on Cu), with Bader's analysis of the density", "program": "our DFT code", "known_error": "In our tests on over 100 crystals, our DFT code's and VASP's mean charges of an element differed by 0.01 e in the median, and by about 0.3 e at most, in perchlorates, where our DFT code's match a calculation with all the electrons."}, "notes": ["A Bader charge is not an oxidation state: in a salt it's usually smaller, and in an alloy it also counts how the atoms share the space.", "Our own script averages the atoms' charges, and gives any maximum of the density on a bond between two like atoms of a non-metal or metalloid to those atoms.", "The values leave out spin–orbit coupling.", "The remaining notes are on the crystal's structure and ground state.", "In our tests on five chlorides and bromides, the gap in r²SCAN with a U was up to 1.5 eV too narrow. We have tested no fluoride, whose gap may be several eV too narrow.", "r²SCAN+U can choose the wrong magnetic order, or give one to a crystal that really has none.", "Where Cu is beyond divalent, the gap and the moments can be false: r²SCAN with a U gave both to LaCuO₃, whose films are paramagnetic metals (Wang et al., arXiv:2504.07369, 2025).", "With a U, an order of the d orbitals can distort a crystal far more than it really does."], "values": {"mean_charges_e": {"Cs": 0.91, "Pb": 1.58, "Cu": 1.41, "F": -0.81}, "mean_basin_volumes_Å3": {"Cs": 34.1, "Pb": 20.6, "Cu": 9.4, "F": 15.7}}, "structure": {"cell": {"a": 11.435, "b": 6.433, "c": 8.019, "beta": 93.18}, "sites": [["Cs", "2a", 0, 0, 0], ["Cs", "4i", 0.3309, 0, 0.6608], ["Pb", "4i", 0.3371, 0, 0.1854], ["Cu", "2c", 0, 0, 0.5], ["F", "2b", 0, 0.5, 0], ["F", "4e", 0.25, 0.25, 0], ["F", "4i", 0.1631, 0, 0.3284], ["F", "8j", 0.0752, 0.2118, 0.6388]], "relaxed_in": "r²SCAN+U (U = 3 eV on Cu)", "starting_structure": "a calculated one from the Alexandria database"}, "ground_state": {"method": "r²SCAN+U", "program": "our DFT code", "energy_above_hull_meV_per_atom": 14, "magnetic_order": "antiferromagnetic"}, "notes_on_the_results": {"notes": ["The remaining notes are on the crystal's structure and ground state.", "The crystal's relaxation began in space group P-3m1 with 15 atoms in the primitive cell, and didn't keep that symmetry."]}, "run_times": {"this_property": ["Our DFT code, r²SCAN+U single point with Bader charges (30 atoms, 72 k-points, spin-polarised): 3.4 min on 16 vCPUs (Intel Xeon)."]}}